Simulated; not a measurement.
{"reaction": "Cu(hfac)(CNMe) → Cu(hfac) + CNMe", "what": "Loss of CNMe from (hexafluoroacetylacetonato)(methyl isocyanide)copper as a neutral molecule, in the gas", "ligands": {"hfac": "hexafluoroacetylacetonato", "CNMe": "methyl isocyanide"}, "about": "Each species is calculated as one uncharged molecule in vacuum, in its lowest form found, whatever its form in a real solid, liquid or vapour. Molecules are chosen to fill series, and some have never been made.", "series": ["Loss of L from Cu(hfac)L as a neutral molecule, in the gas", "Loss of CNMe from Cu(CNMe)Z as a neutral molecule, in the gas"], "method": {"program": "The DFT code, in Gaussian basis sets, with all electrons and scalar relativity (X2C).", "structures": "Shapes, conformers and spins were searched with the learned potential OrbMol-v2. The lowest few of each spin were then relaxed in PBE0-D3(BJ), which also gave the harmonic vibrations. That used x2c-TZVPPall on C and H, and the energies' basis on other atoms.", "energies": "Single points on those structures, each with a search for lower electronic states, in x2c-TZVPPall (quadruple zeta from K on) with added diffuse functions, and with no counterpoise correction. Open shells are unrestricted, and so is a singlet where that lowers it. Each species has the spin that is lowest in ωB97M-V, which is the main method. ωB97M(2) is a double hybrid. Its second-order term can fail badly for a partly filled d shell, above all in the first row.", "CCSD(T)": "On restricted Hartree–Fock orbitals, in x2c-TZVPPall, plus MP2's change on going to x2c-QZVPPall with added diffuse functions. Hf to Hg instead have cc-pwCVTZ-PP and cc-pwCVQZ-PP, with core potentials. The valence is correlated, with any shells just under it, and the rest is frozen. It isn't extrapolated to a complete basis.", "thermal_terms": "An ideal gas at 1 bar, of rigid rotors with PBE0-D3(BJ)'s unscaled harmonic vibrations. The entropy of modes under about 100 cm⁻¹ is damped by Grimme's formula. Only one conformer counts, so entropies and free energies of floppy molecules are rough. All the methods share these terms, and the spin–orbit shift.", "charges_and_bond_orders": "Intrinsic charges and spin populations come from the DFT code's own form of intrinsic atomic orbitals, and bond orders are Wiberg–Mayer indices in similar orbitals.", "spin_orbit_coupling": "Only degenerate radicals' first-order lowering is counted, from their PBE0 orbitals, or for a free atom from the DFT code's built-in PBE atom."}, "check_against_measurements": "On 25 measured binding enthalpies of neutral ligands (mostly CO on transition metals, and amines and ethers on group 13), ωB97M-V is off by a mean of 13 kJ/mol (12%), and misses the marks that were set beforehand. Its changes between like molecules are 52% off, and 23 of the 27 clear ones have the right sign. The other methods' mean errors are PBE0-D3(BJ) 14% (a miss), r²SCAN-D4 17% (a miss), ωB97M(2) 27% (a miss), CCSD(T) 9.9% on 18. CCSD(T)'s leaves out 2 cases with a free Cu atom or opposed spins, withheld by a rule made after this check showed that such values can be far off.", "check_of_the_search": "Of 139 random reactions that were searched again, with 2.5 times the effort and other random starts, 0 of 263 species and 2 of 32 saddles came out over 4 kJ/mol lower. The largest fall in a barrier was 41 kJ/mol (13%). The reaction enthalpies moved by a mean of 0.1 kJ/mol (0.04%). That leaves out 1 whose repeat hadn't ended.", "products_less_reactants": {"enthalpy_at_298_K_kJ_per_mol": {"ωB97M-V": 176.7, "PBE0-D3(BJ)": 195.3, "r²SCAN-D4": 228.1, "ωB97M(2)": 208.4, "CCSD(T)": 192.0}, "agreement": "The 5 values agree on its sign. They span 51 kJ/mol, or 29% of ωB97M-V's.", "its_parts_kJ_per_mol": {"ωB97M-V electronic energy": 183.5, "spin–orbit shift": 0.0, "PBE0-D3(BJ) zero-point energy": -5.5, "heating to 298 K": -1.3}, "PBE0-D3(BJ)_entropy_at_298_K_J_per_mol_K": 141, "ωB97M-V_Gibbs_energy_at_1_bar_kJ_per_mol": {"298 K": 135, "500 K": 103, "700 K": 72}, "D3(BJ)_dispersion's_part_of_PBE0's_value_kJ_per_mol": 5.0}, "the_broken_bond_in_PBE0-D3(BJ)": {"ligand": "CNMe", "distances_Å": {"Cu–C": 1.798}, "bond_order": 0.64, "relaxed_force_constant_N_per_m": 246, "ligand's_intrinsic_charge_e": 0.03, "ligand's_Bader_charge_e": 0.05, "electronic_energy_to_part_the_unrelaxed_fragments_kJ_per_mol": 218, "their_relaxation_afterwards_kJ_per_mol": {"the rest": -16, "the ligand": 0}}, "ceilings_on_the_rate": {"method": "A rough ceiling, as no path was searched: the equilibrium constant, times the rate at which the two products would rejoin if every collision of hard spheres 5 Å across did so, and at most kT/h. A barrier to rejoining, a change of spin or the need to line up makes the real rate lower, perhaps by powers of ten. It's the forward rate alone, in the high-pressure limit, so a small molecule at a reactor's pressure can be far slower, and a surface far faster. The rates aren't checked against measurements, and an error of 10 kJ/mol changes one 8-fold at 300 °C. The methods share their entropies, whose error can be tenfold too, and isn't in the spread.", "200 °C": {"log10_of_the_rate_per_s": {"ωB97M-V": -2.1, "PBE0-D3(BJ)": -4.1, "r²SCAN-D4": -7.8, "ωB97M(2)": -5.6, "CCSD(T)": -3.8}, "spread_across_methods_in_powers_of_ten": 5.7, "in_ωB97M-V": {"set_by": "the products' parting", "ΔH_kJ_per_mol": 174, "log10_of_the_prefactor_of_exp(−ΔH/RT)_per_s": 17.2}}, "300 °C": {"log10_of_the_rate_per_s": {"ωB97M-V": 1.4, "PBE0-D3(BJ)": -0.3, "r²SCAN-D4": -3.3, "ωB97M(2)": -1.5, "CCSD(T)": 0.0}, "spread_across_methods_in_powers_of_ten": 4.7, "in_ωB97M-V": {"set_by": "the products' parting", "ΔH_kJ_per_mol": 173, "log10_of_the_prefactor_of_exp(−ΔH/RT)_per_s": 17.1}}, "400 °C": {"log10_of_the_rate_per_s": {"ωB97M-V": 3.8, "PBE0-D3(BJ)": 2.3, "r²SCAN-D4": -0.2, "ωB97M(2)": 1.3, "CCSD(T)": 2.6}, "spread_across_methods_in_powers_of_ten": 4.0, "in_ωB97M-V": {"set_by": "the products' parting", "ΔH_kJ_per_mol": 171, "log10_of_the_prefactor_of_exp(−ΔH/RT)_per_s": 17.1}}}, "species": [{"species": "Cu(hfac)(CNMe)", "name": "(hexafluoroacetylacetonato)(methyl isocyanide)copper", "formula": "C7H4CuF6NO2", "spin": "singlet", "starts_relaxed": {"by the learned potential": 48, "by DFT, until clearly higher": 3}, "in_PBE0-D3(BJ)": {"bonds_to_the_centre": [{"ligand": "hfac", "count": 1, "binds": "by 2 of its 2 possible donor atoms", "distances_Å": {"Cu–O": [1.97, 1.97]}, "sum_of_those_bonds'_orders": 0.38, "ligand's_intrinsic_charge_e": -0.8}, {"ligand": "CNMe", "count": 1, "distances_Å": {"Cu–C": 1.798}, "bond_order": 0.64, "relaxed_force_constant_N_per_m": 246, "ligand's_intrinsic_charge_e": 0.03}], "angles_degrees": {"C–Cu–O": [134], "O–Cu–O": [92]}, "centre's_charge_e": {"intrinsic": 0.77, "Bader": 0.74}, "dipole_moment_D": 8.3, "highest_filled_level_eV": -6.79, "orbital_gap_eV": 4.77, "zero_point_energy_kJ_per_mol": 300.9, "entropy_at_298_K_J_per_mol_K": 579, "strongest_harmonic_infrared_bands_[cm⁻¹,km/mol]": [[1190, 503], [1231, 496], [1280, 461], [1708, 459], [2314, 717]], "atoms_Å": "Cu 0.000 0.000 0.000; F -0.804 3.272 -4.050; C -1.401 2.537 -3.109; F -2.212 1.673 -3.723; F -2.156 3.356 -2.374; C -0.405 1.783 -2.210; O -0.959 1.095 -1.328; C 0.957 1.938 -2.460; C 1.923 1.291 -1.692; C 3.404 1.521 -2.040; F 4.048 2.044 -0.995; F 3.991 0.362 -2.345; F 3.576 2.346 -3.076; O 1.757 0.521 -0.723; H 1.271 2.575 -3.269; C -0.527 -1.065 1.350; N -0.867 -1.753 2.219; C -1.281 -2.590 3.272; H -1.046 -2.119 4.227; H -2.356 -2.759 3.209; H -0.761 -3.545 3.206"}}, {"species": "Cu(hfac)", "name": "(hexafluoroacetylacetonato)copper", "formula": "C5HCuF6O2", "spin": "singlet", "spins_tried": ["singlet", "triplet"], "starts_relaxed": {"by the learned potential": 30, "by DFT, until clearly higher": 4}, "in_PBE0-D3(BJ)": {"bonds_to_the_centre": [{"ligand": "hfac", "count": 1, "binds": "by 2 of its 2 possible donor atoms", "distances_Å": {"Cu–O": [1.897, 1.897]}, "sum_of_those_bonds'_orders": 0.55, "ligand's_intrinsic_charge_e": -0.76}], "angles_degrees": {"O–Cu–O": [110]}, "centre's_charge_e": {"intrinsic": 0.76, "Bader": 0.74}, "dipole_moment_D": 2.57, "highest_filled_level_eV": -7.0, "orbital_gap_eV": 4.3, "zero_point_energy_kJ_per_mol": 176.5, "entropy_at_298_K_J_per_mol_K": 475, "strongest_harmonic_infrared_bands_[cm⁻¹,km/mol]": [[1197, 508], [1225, 279], [1237, 415], [1288, 374], [1522, 434]], "atoms_Å": "Cu 0.000 0.000 0.000; F -2.976 2.127 3.443; C -1.777 1.558 3.316; F -1.729 0.519 4.149; F -0.861 2.445 3.707; C -1.475 1.092 1.879; O -0.338 0.563 1.779; C -2.459 1.305 0.907; C -2.400 0.966 -0.449; C -3.621 1.309 -1.325; F -4.114 0.197 -1.870; F -3.256 2.127 -2.312; F -4.604 1.901 -0.646; O -1.486 0.406 -1.107; H -3.364 1.785 1.241"}}, {"species": "CNMe", "name": "methyl isocyanide", "formula": "C2H3N", "smiles": "[C-]#[N+]C", "spin": "singlet"}], "run_times": ["search over shapes, conformers and spins, with the learned potential OrbMol-v2, 3 runs (6 to 21 atoms): 15 to 136 s each on 4 vCPUs (AMD EPYC).", "PBE0-D3(BJ) relaxations and vibrations, in the DFT code (21 atoms): 503 s on 16 vCPUs (AMD EPYC).", "single points in four functionals, with PBE0's charges and bond orders, in the DFT code (21 atoms): 139 s on 16 vCPUs (AMD EPYC).", "PBE0-D3(BJ) relaxations and vibrations, in the DFT code (15 atoms): 491 s on 8 vCPUs (AMD EPYC).", "single points in four functionals, with PBE0's charges and bond orders, in the DFT code (15 atoms): 517 s on 8 vCPUs (AMD EPYC).", "PBE0-D3(BJ) relaxations and vibrations, in the DFT code (6 atoms): 20 s on 4 vCPUs (AMD EPYC).", "single points in four functionals, with PBE0's charges and bond orders, in the DFT code (6 atoms): 32 s on 4 vCPUs (AMD EPYC).", "CCSD(T) in a triple-zeta basis, and MP2 in a quadruple-zeta one, in the DFT code (21 atoms): 53 s on one H200.", "CCSD(T) in a triple-zeta basis, and MP2 in a quadruple-zeta one, in the DFT code (15 atoms): 38 s on one H100.", "CCSD(T) in a triple-zeta basis, and MP2 in a quadruple-zeta one, in the DFT code (6 atoms): 10 s on 4 vCPUs (AMD EPYC).", "PBE0-D3(BJ) single points of the two unrelaxed fragments, in the DFT code (15 atoms): 63 s on 8 vCPUs (AMD EPYC)."]}